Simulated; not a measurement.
{"formula": "BaTiSi3O9", "space_group": "P-6c2", "property": "the elastic constants, and the bulk, shear and Young's moduli", "method": {"name": "small strains, starting from the crystal as relaxed in MS2", "program": "VASP 6.6.1", "run_in": "MS2", "as_run": ["VASP strained the relaxed crystal, in MS2."], "in_general": "The cell is strained slightly along each independent direction, its atoms are relaxed, and the elastic constants are read from the stresses, in the ground state's own method and magnetic order. The moduli are Hill's means for a dense polycrystal at 0 K. They say how a perfect crystal gives at first, and nothing of when it yields or breaks. Our DFT code, VASP or ABINIT gives the forces and stresses, and our own scripts fit the constants to them. Outside our DFT code they also relax the atoms, and they correct VASP's stress for its cutoff."}, "notes": ["VASP strained the relaxed crystal, in MS2."], "structure": {"cell": {"a": 6.647, "c": 9.795}, "sites": [["Ba", "2a", 0, 0, 0], ["Ti", "2c", "1/3", "2/3", 0], ["Si", "6k", 0.4482, 0.0444, 0.25], ["O", "6k", 0.4112, 0.272, 0.25], ["O", "12l", 0.0967, 0.4202, 0.113]], "relaxed_in": "MS2", "starting_structure": "a measured one from the Crystallography Open Database"}, "values": {"bulk_modulus_in_GPa": 118, "shear_modulus_in_GPa": 61, "Young's_modulus_in_GPa": 155}, "notes_on_the_results": {"notes": ["Elastic constants in GPa (atoms relaxed under strains of about 1%, x along a and y in the plane of a and b): C₁₁ = 192, C₁₂ = 66.9, C₁₃ = 82.1, C₃₃ = 219, C₄₄ = 58.6.", "A polycrystal, by Hill's mean: bulk modulus 118 GPa, shear modulus 60.7 GPa, Young's modulus 155 GPa, Poisson's ratio 0.28."]}, "run_times": {"this_calculation": ["The learned potential PET-OMat, finite-difference Hessian to precondition DFT's relaxation, 5 runs (28 atoms): 10 to 16 s each on 4 vCPUs, summing to 62 s.", "VASP, MS2 relaxation in a fixed cell for the elastic constants, 5 runs (28 atoms, 75 k-points): from 5.4 min (2 steps) to 26 min (7 steps) on 16 vCPUs (AMD EPYC), summing to 67 min.", "Together these used 18 vCPU-hours."]}}